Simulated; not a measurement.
{"formula": "Rh5Ga4Al", "space_group": "P4/mmm", "property": "relaxed structure and formation energy", "method": {"name": "r²SCAN", "program": "dft", "known_error": "On alloys and other crystals with few anions or none in our tests, it missed measured formation enthalpies by 0.05 eV per atom and volumes by 1.5% on average. Its competing phases and elements may have used any of our builds. Put on one zero, their energies agreed within 0.13 meV per atom in nine of ten, but about one magnetic run in fifty ended in another state."}, "notes": ["A learned potential took the relaxation's first steps, and DFT finished it. No distortion of lower symmetry was looked for, except any that an order of spins or orbitals brings, so the crystal may be unstable against one.", "The hull is built from a list of measured and predicted phases of these elements, in the same method. Most of those were relaxed by a learned potential and then loosely by DFT, which in a few left the potential's cell as it was.", "In our tests the cohesive energies of 22 transition metals missed by 0.4 eV per atom on average, and a compound carries its elements' errors in proportion.", "The states at the Fermi level are averaged over about 0.1 eV.", "A label such as Rh1 counts that element's sites, in the structure's order.", "The formation energy is relative to fcc Rh, α-Ga and fcc Al.", "Our list of phases has no other structure of this formula, so none was compared."], "values": {"formation_energy_eV_per_atom": -0.815, "energy_above_hull_meV_per_atom": 1, "cohesive_energy_eV_per_atom": 5.03, "band_gap_eV": 0.0, "states_at_fermi_level_per_eV_per_atom": 0.27, "unenhanced_sommerfeld_coefficient_mJ_per_K2_per_mol_of_atoms": 0.64, "density_g_per_cm3": 10.11, "volume_Å3_per_atom": 13.47, "magnetic_order": "none", "dimensions_of_bonding": 3, "is_polar": false, "nearest_neighbours_Å": {"Rh–Al": 2.59, "Rh–Ga": 2.6}, "neighbours": {"Rh1": "8 Ga at 2.60 Å and 6 Rh (4 at 3.00 and 2 at 3.01 Å)", "Rh2": "8 Ga at 2.60 Å and 6 Rh (5 at 3.00 and 1 at 3.01 Å)", "Rh3": "4 Al at 2.59 Å, 4 Ga at 2.60 Å and 6 Rh (1 at 2.97 and 5 at 3.00 Å)", "Ga1": "8 Rh at 2.60 Å and 6 Ga (4 at 3.00 and 2 at 3.01 Å)", "Ga2": "8 Rh at 2.60 Å, 1 Al at 2.98 Å and 5 Ga (4 at 3.00 and 1 at 3.01 Å)", "Al": "8 Rh at 2.59 Å, 2 Ga at 2.98 Å and 4 Al at 3.00 Å"}, "lowest_mixture_of_other_formulas": [{"formula": "RhGa", "space_group": "Pm-3m", "share_of_atoms": 0.6, "formation_energy_eV_per_atom": -0.727, "structure_is_from": "the Materials Project"}, {"formula": "Rh2GaAl", "space_group": "P4/mmm", "share_of_atoms": 0.4, "formation_energy_eV_per_atom": -0.947, "structure_is_by_analogy": true}], "energy_above_that_mixture_meV_per_atom": 1}, "structure": {"cell": {"a": 2.997, "c": 14.994}, "sites": [["Rh", "1a", 0, 0, 0], ["Rh", "2g", 0, 0, 0.2009], ["Rh", "2g", 0, 0, 0.4011], ["Ga", "2h", 0.5, 0.5, 0.1003], ["Ga", "2h", 0.5, 0.5, 0.301], ["Al", "1d", 0.5, 0.5, 0.5]], "relaxed_in": "r²SCAN", "before_relaxation": {"source": "a calculated one from the Alexandria database", "space_group": "P4/mmm", "cell": {"a": 3.03, "c": 15.163}, "sites": [["Rh", "1a", 0, 0, 0], ["Rh", "2g", 0, 0, 0.2015], ["Rh", "2g", 0, 0, 0.4018], ["Ga", "2h", 0.5, 0.5, 0.1005], ["Ga", "2h", 0.5, 0.5, 0.3013], ["Al", "1d", 0.5, 0.5, 0.5]]}}, "notes_on_the_results": {"notes": ["The relaxed crystal is itself among the listed phases, one from Alexandria.", "No lower state came from starting with parallel spins.", "Its electrons could fill whole bands, but these overlap the next by at least 1.23 eV."]}, "run_times": {"relaxation_and_ground_state": ["The learned potential PET-MAD, first guess at the structure, which DFT may not use (10 atoms): 11 s on 4 vCPUs (AMD EPYC).", "r²SCAN single point, 5 runs (10 atoms): from 5 s (288 k-points, light settings) to 15 s (676 k-points) on 4 vCPUs (AMD EPYC), summing to 60 s.", "r²SCAN relaxation (10 atoms, 324 k-points, 5 steps): 7 s on 16 vCPUs (AMD EPYC).", "r²SCAN single point with band energies (10 atoms, 324 k-points, bands at 169 k-points): 7 s on 16 vCPUs (AMD EPYC).", "Together these used 8.5 vCPU-minutes."]}}